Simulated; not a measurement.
{"formula": "Na3Mg2WO6", "space_group": "C2/m", "property": "band gap", "method": {"name": "HSE06, without phonons or spin–orbit coupling", "program": "dft", "known_error": "In our one test on a magnet of a 4d or 5d metal HSE06's gap was about 2 eV wider than the measured one, and in 44 magnetic insulators of 3d metals it missed by 0.7 eV on average."}, "notes": ["Whether the gap is direct is judged in the zone of the magnetic cell, which is twice as large as the crystal's primitive cell and folds its bands.", "Spin–orbit coupling, which is left out, may change this gap.", "An atomic sphere holds only a third to three quarters of a 4d or 5d ion's spin.", "The remaining notes are on the crystal's structure and ground state.", "The gap in r²SCAN+U may be too narrow, but a U on Mo or W can also open a gap in a crystal that is really a metal.", "The magnetic orders were compared without spin–orbit coupling, which is strong on W, and can change which is lowest.", "r²SCAN+U can choose the wrong magnetic order, or give one to a crystal that really has none.", "A U can give moments to a compound with one d electron that really has none, as it does the metal SrVO₃, and VO₂, whose ions really pair."], "caution": "Some of these results are doubtful; see the notes after them.", "values": {"band_gap_eV": 1.84, "gap_type": "indirect, but nearly direct", "least_direct_gap_eV": 1.86, "band_gap_with_spin_orbit_eV": null, "sizes_of_the_largest_moments_within_atomic_spheres_μB": {"W": 0.43}}, "structure": {"cell": {"a": 5.268, "b": 9.297, "c": 5.607, "beta": 108.17}, "sites": [["Na", "2a", 0, 0, 0], ["Na", "4g", 0, 0.3262, 0], ["Mg", "4h", 0, 0.1707, 0.5], ["W", "2d", 0, 0.5, 0.5], ["O", "4i", 0.2565, 0, 0.6974], ["O", "8j", 0.2289, 0.3394, 0.7046]], "relaxed_in": "r²SCAN+U (U = 3 eV on W)", "starting_structure": "a calculated one from the Alexandria database"}, "ground_state": {"method": "r²SCAN+U", "program": "dft", "energy_above_hull_meV_per_atom": 35, "band_gap_eV": 1.87, "band_gap_with_spin_orbit_eV": 1.83, "magnetic_order": "antiferromagnetic"}, "notes_on_the_results": {"notes": ["HSE06 can hold up moments and open a false gap in a compound of a 4d or 5d metal that is really a metal, as many ruthenates and molybdates are.", "HSE06 with spin–orbit coupling isn't set up here for magnets. The change that the coupling makes in r²SCAN+U would leave a gap of 1.80 eV, but what it does to this partly filled shell there needn't hold in HSE06.", "The remaining notes are on the crystal's structure and ground state.", "The lowest calculated mixture of competing phases rests on the fitted energy of W, with which that metal's compounds are usually off by 0.1 eV for each of its atoms, and seldom by over 0.3. Alloys and other metal-rich compounds of W are left out in r²SCAN+U, and one of them might lower the mixture."]}, "run_times": {"this_property": ["HSE06 single point with band energies, 2 runs (24 atoms, 30 k-points, bands at 7 k-points, spin-polarised): 68 to 73 s each on 16 vCPUs (Intel Xeon).", "PBEsol+U single point, 2 runs (24 atoms, 12 k-points, spin-polarised): 10 to 14 s each on 4 vCPUs (Intel Xeon).", "PBEsol+U search for the lowest filling of the orbitals (24 atoms, 12 k-points, spin-polarised, light settings): 87 s on 4 vCPUs (Intel Xeon).", "Together these used 45 vCPU-minutes."]}}